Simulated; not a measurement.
{"formula": "Rb2LiGdCl6", "space_group": "Fm-3m", "property": "Mössbauer parameters", "of": {"nucleus": "155Gd"}, "method": {"name": "r²SCAN+rVV10", "program": "dft", "known_error": "In our tests its isomer shifts missed 17 measured ones by 0.02 mm/s on average, of a range of 0.7."}, "notes": ["The parameters are for atoms at rest. Velocities are for the γ ray of 86.5 keV.", "The isomer shift is against a source in SmPd₃, from the density at the nucleus by a straight line that is fitted to the measured shifts of 17 sites. Thirteen of those sites are in closely related silicides, and none is in an oxide.", "The remaining notes are on the crystal's structure and ground state.", "The gap of a halide in r²SCAN+rVV10 is typically 25 to 35% too narrow, by our tests.", "r²SCAN+rVV10 can choose the wrong magnetic order, or give one to a crystal that really has none."], "caution": "The crystal's structure or ground state is in some doubt; see the notes after the results.", "structure": {"cell": {"a": 10.303}, "sites": [["Rb", "8c", 0.25, 0.25, 0.25], ["Li", "4a", 0, 0, 0], ["Gd", "4b", 0.5, 0.5, 0.5], ["Cl", "24e", 0.244, 0, 0]], "relaxed_in": "r²SCAN+rVV10", "starting_structure": "a calculated one from the Materials Project"}, "values": {"sites": {"Gd": {"isomer_shift_mm_per_s": 0.5, "quadrupole_coupling_mm_per_s": 0}}}, "ground_state": {"method": "r²SCAN+rVV10", "program": "dft", "energy_above_hull_meV_per_atom": 16, "magnetic_order": "ferromagnetic", "kind_of_order_is_decided_in_this_method": false}, "notes_on_the_results": {"notes": ["No hyperfine field is given, since in our tests at Eu and Gd its contact part was 3 to 8 times the whole measured field.", "The remaining notes are on the crystal's structure and ground state.", "The magnetic order is undecided, since the lowest states are too close to rank with confidence. The spins lie 7.3 Å or more apart and hardly couple, so they would be paramagnetic at all but the lowest temperatures."]}, "run_times": {"this_property": ["r²SCAN+rVV10 single point with electric field gradients (10 atoms, 6×6×6 k-mesh, spin-polarised): 24 s on 4 vCPUs (AMD EPYC)."]}}